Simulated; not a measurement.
{"formula": "LaBi3Se6", "space_group": "P2_1/m", "property": "point defect", "of": {"defect": "Mg on La's site"}, "method": {"name": "r²SCAN+rVV10 supercell at one k-point, searched from several starting structures in PBEsol, corrected for its size, and set against HSE06's band edges", "program": "VASP 6.6.1, with our DFT code for the band edges and the permittivity, and pydefect 0.10.1 for the correction", "known_error": "Twenty-four acceptors' levels were 0.26 eV from measured ones on average, and mostly too deep; formation energies were 0.5 eV off for Schottky and Frenkel pairs, nearly all in halides, and a like calculation of neutral oxygen vacancies was 0.8 eV off."}, "notes": ["Charges from +1 to −1 were calculated, in a supercell of 60 atoms whose images lie 12.1 Å apart. There, at one mean-value k-point, away from Γ, VASP relaxed nine defect structures with PBEsol, and then, with r²SCAN+rVV10, the best at each charge that the defect held. A relaxation stops, often at its first step in the second functional, once it is predicted to gain under 4 meV more in the first or 8 meV in the second, and that gain is counted. One that runs out of steps may have up to 50 meV left. The size correction (after Kumagai and Oba) uses a static permittivity of 24 to 43 by axis.", "This Mg has no valence electron left to give once the defect's charge is −1, so at +1 the further holes are on the host's atoms. Only the nearest neighbours are listed, so longer bonds may be left out.", "The remaining notes are on the crystal's structure and ground state.", "Without spin–orbit coupling, the gap in r²SCAN+rVV10 of a compound of Pb, Bi or Po can be far wider than the real one, as it is in PbTe and Bi₂Te₃.", "With spin–orbit coupling a gap in r²SCAN+rVV10 is usually too narrow, so it needn't be nearer the real one than the gap without."], "caution": "The crystal's structure or ground state is in some doubt; see the notes after the results.", "values": {"host_band_gap_eV": 1.57, "stable_charges": [1, -1], "transition_levels": [{"charges": "+1/-1", "above_valence_band_eV": 0.32, "below_conduction_band_eV": 1.25}], "formation_energy_with_fermi_level_at_valence_band_top_eV": {"+1": 1.17, "-1": 1.81}, "formation_energy_with_fermi_level_in_mid_gap_eV": 1.02, "growth_for_these_energies": {"favours_the_defect": "most", "chemical_potentials_from_elements_at_0_K_eV": {"Mg": -2.43, "La": -5.12}, "in_equilibrium_with": ["solid La₂Se₃ (structure by analogy)", "solid La₁₀Se₁₉ from the Materials Project", "solid MgSe from the Materials Project"]}}, "structure": {"cell": {"a": 12.213, "b": 4.164, "c": 12.117, "beta": 108.36}, "sites": [["La", "2e", 0.1918, 0.25, 0.0419], ["Bi", "2e", 0.3385, 0.25, 0.4434], ["Bi", "2e", 0.5978, 0.25, 0.1505], ["Bi", "2e", 0.9711, 0.25, 0.6905], ["Se", "2e", 0.1193, 0.25, 0.4758], ["Se", "2e", 0.2439, 0.25, 0.8015], ["Se", "2e", 0.5723, 0.25, 0.3958], ["Se", "2e", 0.6065, 0.25, 0.9229], ["Se", "2e", 0.7701, 0.25, 0.7508], ["Se", "2e", 0.9669, 0.25, 0.1111]], "relaxed_in": "r²SCAN+rVV10", "starting_structure": "a calculated one from the Alexandria database"}, "ground_state": {"method": "r²SCAN+rVV10", "program": "our DFT code", "energy_above_hull_meV_per_atom": 3, "magnetic_order": "none"}, "notes_on_the_results": {"notes": ["Aligned by the mean electrostatic potential, HSE06's valence-band top lies 0.18 eV below r²SCAN+rVV10's, and its conduction-band bottom 0.10 eV above r²SCAN+rVV10's, whose gap is 1.29 eV with the supercell's settings. These values leave out spin–orbit coupling, which narrows the ground state's gap by 0.72 eV. Unless it is said below, a deep level stays put while those edges move, so its depth changes by that edge's shift.", "The level (+1/−1) takes more than one electron at once (negative U), and there the charge 0 lies 0.31 eV higher by a hydrogen-like estimate.", "At a charge of −1, it has 4 Se at 2.66 to 2.87 Å, where La had 8 Se at 3.04 to 3.18 Å (of which 4 Se are now 3.40 to 3.75 Å away), and lies 0.6 Å off the site. At a charge of +1, it has 6 Se at 2.66 to 3.31 Å, where La had 8 Se at 3.04 to 3.18 Å (of which 2 Se are now 3.78 to 4.03 Å away), and lies 0.8 Å off the site, and one Se atom has moved 1.1 Å towards the defect's site, and two Se have formed a bond of 2.42 Å.", "These energies put the crystal 3 meV per atom above its competing phases of other formulas, which is within the functional's error, so it is taken as level with them, which narrows the chemical potentials' range or fixes them.", "The remaining notes are on the crystal's structure and ground state.", "The ground state's band edges weren't searched for again with spin–orbit coupling, so its gap with that may be too wide."]}, "run_times": {"this_property": ["Our DFT code, r²SCAN single point (20 atoms, 18 k-points): 16 s on 4 vCPUs (AMD EPYC).", "Our DFT code, r²SCAN single point (20 atoms, 81 k-points): 19 s on 16 vCPUs (Intel Xeon).", "Our DFT code, r²SCAN single point with band energies, 2 runs (20 atoms, 18 k-points): 16 s (bands at 34 k-points) and 33 s (bands at 67 k-points) on 16 vCPUs (AMD EPYC).", "Our DFT code, r²SCAN single point with band energies, 2 runs (20 atoms): 26 s (18 k-points, bands at 11 k-points) and 33 s (36 k-points, bands at 4 k-points) on 4 vCPUs (AMD EPYC).", "Our DFT code, HSE06 single point with band energies (20 atoms, 36 k-points, bands at 4 k-points): 94 min on 32 vCPUs (AMD EPYC).", "Our DFT code, r²SCAN DFPT Γ-point phonons, permittivity and Born charges with their ground state (20 atoms, 48 k-points, further k-points of its own for the field's response): 6.4 min on 16 vCPUs (AMD EPYC).", "pydefect, finite-size charge corrections, 8 runs: 2 to 3 s each on 4 vCPUs (AMD EPYC), summing to 19 s.", "Its runs, timed or not, include those on the perfect crystal, and any on an element, but not those behind its hull of competing phases."]}}